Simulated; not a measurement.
{"formula": "C7H5LaO7S", "space_group": "P-1", "property": "Bader charges", "method": {"name": "r²SCAN+rVV10, with Bader's analysis of the density", "program": "our DFT code", "known_error": "In our tests on over 100 crystals, our DFT code's and VASP's mean charges of an element differed by 0.01 e in the median, and by about 0.3 e at most, in perchlorates, where our DFT code's match a calculation with all the electrons."}, "notes": ["Sites are numbered by element in the order of the structure's list, and are given only where an element's atoms differ by 0.05 e or more.", "A Bader charge is not an oxidation state: in a salt it's usually smaller, and in an alloy it also counts how the atoms share the space.", "Our own script averages the atoms' charges, and gives any maximum of the density on a bond between two like atoms of a non-metal or metalloid to those atoms.", "The remaining notes are on the crystal's structure and ground state.", "The gap in r²SCAN+rVV10 is typically 20 to 30% too narrow, by our tests."], "structure": {"cell": {"a": 6.189, "b": 8.116, "c": 9.876, "alpha": 111.6, "beta": 93.8, "gamma": 93.27}, "sites": [["La", "2i", 0.2391, 0.3524, 0.044], ["H", "2i", 0.3184, 0.9284, 0.6044], ["H", "2i", 0.3267, 0.3293, 0.4507], ["H", "2i", 0.3262, 0.8132, 0.334], ["H", "2i", 0.31, 0.7901, 0.9344], ["H", "2i", 0.4067, 0.9283, 0.0837], ["C", "2i", 0.0042, 0.194, 0.4074], ["C", "2i", 0.0066, 0.6788, 0.2887], ["C", "2i", 0.1805, 0.8469, 0.533], ["C", "2i", 0.1818, 0.3562, 0.6478], ["C", "2i", 0.1835, 0.2966, 0.4967], ["C", "2i", 0.1849, 0.7834, 0.3831], ["C", "2i", 0.3836, 0.4485, 0.7389], ["O", "2i", 0.0214, 0.6112, 0.1457], ["O", "2i", 0.0732, 0.7401, 0.8303], ["O", "2i", 0.1321, 0.0453, 0.8457], ["O", "2i", 0.2359, 0.1045, 0.1839], ["O", "2i", 0.4245, 0.4255, 0.8603], ["O", "2i", 0.4378, 0.8202, 0.0058], ["O", "2i", 0.4821, 0.4598, 0.2987], ["S", "2i", 0.0097, 0.1198, 0.2184]], "relaxed_in": "r²SCAN+rVV10", "starting_structure": "a measured one from the Crystallography Open Database"}, "values": {"mean_charges_e": {"La": 2.32, "H": 0.31, "C": 0.31, "O": -1.34, "S": 3.32}, "charges_of_unlike_sites_e": {"H1": 0.08, "H2": 0.14, "H3": 0.06, "H4": 0.64, "H5": 0.64, "C1": -0.19, "C2": 0.69, "C3": 0.0, "C4": -0.01, "C5": -0.01, "C6": -0.01, "C7": 1.67, "O1": -1.29, "O2": -1.41, "O3": -1.42, "O4": -1.41, "O5": -1.29, "O6": -1.27, "O7": -1.26}, "mean_basin_volumes_Å3": {"La": 17.9, "H": 4.9, "C": 9.8, "O": 15.8, "S": 5.2}}, "ground_state": {"method": "r²SCAN+rVV10", "program": "our DFT code", "energy_above_hull_meV_per_atom": 159, "magnetic_order": "none"}, "run_times": {"this_property": ["Our DFT code, r²SCAN+rVV10 single point with Bader charges (42 atoms, 96 k-points): 35 s on 16 vCPUs (AMD EPYC)."]}}